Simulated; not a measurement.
{"formula": "BaGaF5", "space_group": "C2/c", "property": "spin–orbit splittings at the band edges", "method": {"name": "r²SCAN with spin–orbit coupling", "program": "dft", "known_error": "In our tests on 11 semiconductors with no atom heavier than tellurium, r²SCAN's split-off energies were typically 5% under the measured ones (in Carrier and Wei, arXiv:cond-mat/0403409), while its gaps are usually too narrow, and its spin splittings have had only one test against measurement (Sakano et al., arXiv:1205.3005)."}, "notes": ["The bands, and so the gap, were made self-consistent with spin–orbit coupling, with no atom moved.", "The crystal has an inversion, which with time reversal keeps every level twofold, so no band's spins are split.", "The remaining notes are on the crystal's structure and ground state.", "The gap of a halide in r²SCAN is typically 25 to 35% too narrow, by our tests."], "caution": "The crystal's structure or ground state is in some doubt; see the notes after the results.", "values": {"r²SCAN_gap_without_the_coupling_eV": 6.88, "r²SCAN_gap_with_the_coupling_eV": 6.87, "valence_top_at": "Γ", "conduction_bottom_at": "Γ", "valence_spin_splitting_meV": 0, "valence_spin_splitting_coefficient_α_eV_Å": 0, "conduction_spin_splitting_meV": 0, "conduction_spin_splitting_coefficient_α_eV_Å": 0}, "structure": {"cell": {"a": 9.609, "b": 6.999, "c": 7.968, "beta": 114.62}, "sites": [["Ba", "4e", 0, 0.4522, 0.25], ["Ga", "4a", 0, 0, 0], ["F", "4e", 0, 0.0543, 0.25], ["F", "8f", 0.0187, 0.2666, 0.9753], ["F", "8f", 0.2084, 0.0256, 0.6073]], "relaxed_in": "r²SCAN", "starting_structure": "a guess, made by putting other elements into a structure that a learned potential had relaxed, and scaling its cell"}, "ground_state": {"method": "r²SCAN", "program": "dft", "energy_above_hull_meV_per_atom": 82, "magnetic_order": "none"}, "notes_on_the_results": {"notes": ["Without the coupling, neither edge is a threefold level that lies clear of the other bands, so no split-off energy is given.", "The remaining notes are on the crystal's structure and ground state.", "Started from a learned potential's guess instead, DFT relaxes the crystal into another form, with space group C2/c and 14.34 Å³ per atom, which is 4 meV per atom lower.", "The crystal lies 82 meV per atom above another structure of this formula, a measured one (COD 1529817) in space group P2_12_12_1."]}, "run_times": {"this_property": ["r²SCAN+SOC single point with band energies (14 atoms, 45 k-points, with a search for the band edges over many further k-points): 14 s on 16 vCPUs (AMD EPYC)."]}}